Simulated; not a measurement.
{"formula": "Y6InAl5", "space_group": "Immm", "property": "orbital make-up of the electronic states", "method": {"name": "r²SCAN, with Löwdin's projections of the states", "program": "our DFT code", "known_error": "In our tests on 61 crystals, our DFT code and VASP agreed within 0.05 eV on a centre and 1 point on a share nine times in ten, but another choice of orbitals often changes a share by 10 to 60% of itself, and typically moves a centre by 0.1 eV, or by 0.3 for an early metal's d and 0.7 for a metal's p."}, "notes": ["Our DFT code projects the states on free atoms' orbitals, made orthogonal by Löwdin's method, and our own script averages over energy, so counts and shares are approximate.", "A shell's centre is the mean energy of the middle 80% of its filled states, over all its element's atoms, and its marks are the means around their 10% and 90% points. Its count includes its share of the bonds, so a formally empty shell has one too.", "Energies are from the Fermi level, and states are counted down to −17 eV. A shell may have gaps between its marks, so its centre is a mean and needn't be a level. Weight in a distant band can pull a mark far out, and the centre too.", "Densities of states are of both spins, and are converged to about 5%, except beside narrow peaks and in dips. Those at the Fermi level are averaged over about 0.1 eV, so beside a steep edge they take in its tail.", "The rest of the states lies in shells that aren't named, such as most elements' outer s, or in no orbital, as between the atoms. Most metals' empty p shells aren't projected on, so their neighbours' counts and shares take in part of that weight.", "The d shell of Y is wide enough to take in part of the neighbours' states, so its weight in the filled states and at the Fermi level can be too high.", "These states are calculated without spin–orbit coupling, which would split In 5p."], "values": {"filled_shells": {"Y 4d": {"electrons_per_atom": 2.2, "centre_eV": -2.14, "lower_mark_eV": -5.3, "upper_mark_eV": -0.4}, "In 5s": {"electrons_per_atom": 1.1, "centre_eV": -6.16, "lower_mark_eV": -7.5, "upper_mark_eV": -3.6}, "In 5p": {"electrons_per_atom": 2.2, "centre_eV": -2.44, "lower_mark_eV": -5.4, "upper_mark_eV": -0.9}, "Al 3p": {"electrons_per_atom": 2.2, "centre_eV": -2.26, "lower_mark_eV": -5.0, "upper_mark_eV": -0.8}}, "states_at_the_fermi_level_per_eV_per_atom": 0.34, "mean_states_per_eV_per_atom_in_ranges_from_the_fermi_level": {"−1.5 to 0 eV": 0.53, "−0.3 to 0 eV": 0.36, "0 to 0.3 eV": 0.38, "0 to 1.5 eV": 0.97}, "shares_at_the_fermi_level_percent": {"Y 4d": 65, "Al 3p": 18, "In 5p": 3, "In 5s": 1, "the rest": 13}, "states_at_the_fermi_level_per_eV_per_atom_of_its_element": {"Y 4d": 0.44, "In 5s": 0.039, "In 5p": 0.13, "Al 3p": 0.15}}, "structure": {"cell": {"a": 5.144, "b": 7.237, "c": 15.428}, "sites": [["Y", "4g", 0, 0.2552, 0], ["Y", "8l", 0, 0.2475, 0.3311], ["In", "2b", 0, 0.5, 0.5], ["Al", "2c", 0.5, 0.5, 0], ["Al", "4i", 0, 0, 0.1648], ["Al", "4j", 0.5, 0, 0.3335]], "relaxed_in": "r²SCAN", "starting_structure": "a calculated one from the Alexandria database"}, "ground_state": {"method": "r²SCAN", "program": "our DFT code", "energy_above_hull_meV_per_atom": 58, "magnetic_order": "none"}, "notes_on_the_results": {"notes": ["Within 1.5 eV of the Fermi level the density of states, per eV and atom and averaged over about 0.1 eV, is highest (1.49) at +0.90 eV. Within 1.5 eV of the Fermi level it is lowest (0.32) at +0.10 eV."]}, "run_times": {"this_property": ["Our DFT code, r²SCAN single point with density of states (12 atoms, 7×7×7 k-mesh, 14×14×14 k-mesh for the density of states): 47 s on 16 vCPUs (AMD EPYC)."]}}